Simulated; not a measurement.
{"formula": "TbCoC2", "space_group": "Amm2", "property": "optical response and colour of a metal", "method": {"name": "r²SCAN", "program": "our DFT code", "known_error": "In our tests on 21 metals, its reflectance near 633 nm missed the measured one by 4 percentage points in the median, but by 19 to 28 in copper, TiN and AuAl₂, and in an earlier test by 38 in VN."}, "notes": ["The spectrum is that of independent particles, without local fields or spin–orbit coupling. The free electrons' damping isn't calculated, but taken as 0.1 eV. The transitions between bands are smeared by 0.1 eV, and their lifetimes, which would smooth peaks and dips, are left out.", "A reflectance is a flat surface's at normal incidence, and the colour is that of its mirror reflection in daylight. They and ε are means over polarisations. The film is free-standing and has that mean ε, and the sunlight is AM1.5G. The sphere is far smaller than the wavelength, and a value for a range is a mean over photon energy. The dip is the lowest clear local minimum from 390 to 750 nm, and its place is only rough.", "The 4f electrons of Tb are held in the core, so every transition from or to them is missing.", "The lowest plasmon is taken as the first energy at which ε₁ rises through zero with an ε₂ under 2, or under 5 if that zero is sharp. The strongest peak of energy loss can lie far higher. Over 8 eV ε₁ often grazes zero, so the plasmon can be many eV wide, and another zero could have counted. Its energy hasn't been tested against measurement.", "The remaining notes are on the crystal's structure and ground state.", "The crystal lies 9 meV per atom above another structure of this formula, one built by analogy with a form of SmCoC₂, in space group Cc.", "A real form can lie above another if it is made at high pressure or temperature. DFT can also misrank two forms, as r²SCAN puts rutile above anatase, and hcp Co above bcc.", "Tb is calculated as trivalent, with its 4f electrons held in the core, so their moment and levels are left out. Its PAW file is pslibrary's, regenerated with an added f projector that was set by agreement with VASP.", "r²SCAN puts the magnetic metals Cr, Fe and Co too low in energy beside many of their compounds, so one that has been made can seem unstable, most of all where that element is among its competing phases."], "values": {"unscreened_plasma_energy_of_free_electrons_eV": 2.21, "least_unscreened_plasma_energy_over_polarisations_eV": 2.05, "polarisation_of_plasmon_and_onset": "along a", "lowest_plasmon_eV": 16.03, "interband_onset_eV": null, "reflectance_percent": {"450 nm": 40, "550 nm": 34, "633 nm": 35, "650 nm": 37}, "permittivity_at_633_nm": {"ε1": 5.1, "ε2": 11}, "dip_in_reflectance": {"wavelength_nm": 570, "reflectance_percent": 33}, "interband_ε2": {"0.5 eV": 6.6, "0.75 eV": 23, "1 eV": 19, "1.25 eV": 17, "1.5 eV": 13, "2 eV": 11, "3 eV": 11, "5 eV": 6.4}, "colour_CIELAB": {"L*": 65, "a*": 2, "b*": -7, "C*": 7}, "sunlight_absorbed_by_an_opaque_piece_percent": 56, "daylight_through_a_10_nm_film_percent": 39, "width_of_hyperbolic_range_eV": 0.0, "absorption_of_a_small_sphere_in_water_um2_per_um3": {"400 to 700 nm": 13, "700 to 1350 nm": 8.0}, "mean_interband_ε2_from_800_to_2500_nm": 17}, "structure": {"cell": {"a": 3.596, "b": 4.472, "c": 5.969}, "sites": [["Tb", "2a", 0, 0, 0], ["Co", "2b", 0.5, 0, 0.3851], ["C", "4e", 0.5, 0.1538, 0.693]], "relaxed_in": "r²SCAN", "starting_structure": "a calculated one from the Materials Project"}, "ground_state": {"method": "r²SCAN", "program": "our DFT code", "energy_above_hull_meV_per_atom": 9, "magnetic_order_without_4f_moments": "none"}, "notes_on_the_results": {"notes": ["The free electrons' plasma energy is 2.21 eV (2.4 along a, 2.1 along b and 2.2 along c). The plasmon is given for light polarised along a, where the crystal conducts best. That polarisation's ε₁ first rises through zero at 0.46 eV, but with an ε₂ of 16 that is too damped to count as a plasmon. The lowest zero that is sharp, or has little loss, is the plasmon at 16.03 eV.", "Up to 8 eV, the mean ε₂ of the transitions between bands has local peaks of 23 at 0.8 eV and 13 at 2.7 eV. For light polarised along a, the ε₂ of the transitions between bands is already over 1 at 0.3 eV, the lowest energy that is looked at, so no onset is given. A clear window, in which it stays under 1 just above the plasmon, is looked for only where the plasmon lies under 5 eV.", "At 633 nm, by axis, ε is 2.8 + 3.2i along a, 11 + 20i along b and 1.7 + 11i along c. Depending on the polarisation, it reflects 17% along a, 48% along b and 41% along c, a contrast of 31 points.", "Between 0.5 and 5 eV, a small sphere of it in water absorbs with its most prominent peak at 1.55 eV, where its cross-section for each volume is 15 μm² per μm³ and ε is −2.4 + 4.6i for the polarisation that absorbs most. By 5 eV that cross-section has risen further, to 41. The sphere's plasmon needs ε₁ near −3.5 and a small ε₂.", "From 0.81 eV to 1.68 eV, ε₁ is negative for one polarisation and positive for another, and that is the widest of several such stretches. But to count as hyperbolic it has to be larger in size than ε₂ in both, and no such range is 0.05 eV wide. Within that stretch it comes nearest at 1.32 eV, where ε is −8.5 + 8.5i along a, 17 + 17i along b and 11 + 22i along c."]}, "run_times": {"this_property": ["Our DFT code, r²SCAN single point with independent-particle optics (4 atoms, 1,200 k-points, 27 empty bands): 6.4 min on 4 vCPUs (AMD EPYC)."]}}